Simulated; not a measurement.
{"formula": "NaPuSn2Cl8", "space_group": "P-1", "property": "magnetic ground state among collinear orders", "method": {"name": "r²SCAN+rVV10", "program": "dft", "known_error": "On compounds of Ce, Yb and the actinides in our tests, it told rightly whether a magnet has a net moment or is an antiferromagnet in 29 of 41, and gave moments to 30 of 43 that have no magnetic order."}, "notes": ["The moments are spins alone, and a site's is that within a sphere whose radius is about 0.4 of its atom's shortest bond.", "The values with spin–orbit coupling rest on a further run, with no atom moved and the spins started along c. All the others leave it out. A small change in an actinide's spin doesn't show that the coupling matters little.", "A partly filled 5f shell has several states in r²SCAN, and a calculation can end in one that is up to 0.1 eV per atom above the lowest, with another gap and another ranking of the magnetic orders.", "The moments on plutonium are the spins alone, without the orbital moment, which opposes the spin and is usually as large or larger. The real moments on plutonium, and their order, may be quite different, or they may vanish. With five 5f electrons plutonium's real moment is about 1 μB at most, and with six it is zero, so a larger spin here doesn't mean a larger real moment.", "r²SCAN puts the filled 5f levels of plutonium too high and the empty ones too low, so the real gap may be much wider than r²SCAN's, as it was by 1.5 to 2 eV in our tests of three dioxides.", "With spin–orbit coupling a gap in r²SCAN+rVV10 is usually too narrow, so it needn't be nearer the real one than the gap without."], "caution": "Some of these results are doubtful; see the notes after them.", "values": {"magnetic_order": "ferromagnetic", "kind_of_order_is_decided_in_this_method": false, "net_moment_μB_per_formula_unit": 5.0, "magnetisation_T": 0.17, "site_moments_μB": {"Pu": 4.71}, "with_spin_orbit": {"sizes_of_spin_moments_μB": {"Pu": 4.55}, "net_spin_moment_μB_per_formula_unit": 4.86}, "without_it_on_the_same_k_points": {"sizes_of_spin_moments_μB": {"Pu": 4.71}, "net_spin_moment_μB_per_formula_unit": 5.0}, "list_of_orders": [{"order": "spins opposed in none of the Pu–Pu pairs at 5.94 Å, none at 6.58 Å and all at 8.76 Å", "energy_meV_per_magnetic_atom": -0.2}, {"order": "spins opposed in all of the Pu–Pu pairs at 5.94 Å, all at 6.58 Å and none at 8.76 Å", "energy_meV_per_magnetic_atom": -0.1}, {"order": "spins opposed in all of the Pu–Pu pairs at 5.94 Å, all at 6.58 Å and all at 8.76 Å", "energy_meV_per_magnetic_atom": -0.1}, {"order": "spins opposed in all of the Pu–Pu pairs at 5.94 Å, none at 6.58 Å and all at 8.76 Å", "energy_meV_per_magnetic_atom": -0.1}, {"order": "parallel spins", "energy_meV_per_magnetic_atom": 0}]}, "structure": {"cell": {"a": 5.935, "b": 6.584, "c": 8.761, "alpha": 90.19, "beta": 88.84, "gamma": 90.11}, "sites": [["Na", "1a", 0, 0, 0], ["Pu", "1b", 0, 0, 0.5], ["Sn", "2i", 0.4653, 0.4966, 0.7628], ["Cl", "2i", 0.2087, 0.8117, 0.2546], ["Cl", "2i", 0.265, 0.8906, 0.7383], ["Cl", "2i", 0.2499, 0.3404, 0.4553], ["Cl", "2i", 0.2682, 0.3371, 0.0454]], "relaxed_in": "r²SCAN+rVV10", "starting_structure": "a calculated one from the Alexandria database"}, "ground_state": {"method": "r²SCAN+rVV10", "program": "dft", "energy_above_hull_meV_per_atom": 58}, "notes_on_the_results": {"notes": ["By their coarse meshes of k-points, the list's energies can be several meV off.", "The lowest orders that were compared lie within 1 meV per magnetic atom of each other, so in this method the crystal would order only below about 10 K, if at all, unless other pairs of spins couple more strongly.", "The magnetic order is undecided, since the lowest states are too close to rank with confidence. One of them has opposed spins and no net moment, and the values are for another.", "This is the lowest state found from 12 collinear starts. The list's distances and energies, per Pu, are from rougher runs with fewer k-points, on the structure relaxed from parallel spins. With the full k-points, and relaxed only where that promised a gain, the best other state lies within 0.1 meV per Pu of it. The list leaves out further states, from −0.1 up.", "A run with spin–orbit coupling can settle in several states, so it was started both afresh and from the saved density of a run without the coupling. The start from the density gives the values with the coupling, since it ended 41 meV per Pu atom below the fresh start, which had a gap of 0.81 eV. These starts can't rule out a still lower state. Each run that read the density was on the DFT code, and its time includes a repeat of the run that saved it."]}}